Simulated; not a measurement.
{"formula": "C13H15NOS2", "space_group": "P2_1", "property": "band gap under pressure", "method": {"name": "r²SCAN+rVV10, from cells of slightly less and more volume with the shape and atoms relaxed, at 0 K", "program": "dft", "known_error": "In our tests of r²SCAN on nine mostly stiff crystals without moments, the gap's dE/d ln V was on average 1.0 eV from the measured one and its dE/dP 7 meV per GPa, though a soft crystal's error per GPa can be many times that."}, "notes": ["Its molecules, chains or layers are only weakly bound to one another, so the modulus, and any slope per GPa, is rough.", "The remaining notes are on the crystal's structure and ground state.", "In a crystal of molecules, the gap in r²SCAN+rVV10 was typically 35 to 45% narrower than by G₀W₀ in our tests."], "caution": "Some of these results are doubtful; see the notes after them.", "structure": {"cell": {"a": 8.83, "b": 6.921, "c": 10.094, "beta": 96.42}, "sites": [["C", "2a", 0.0322, 0, 0.3357], ["C", "2a", 0.0746, 0.347, 0.7242], ["C", "2a", 0.1634, 0.0316, 0.2526], ["C", "2a", 0.1839, 0.7739, 0.905], ["C", "2a", 0.2181, 0.6383, 1.0053], ["C", "2a", 0.2377, 0.9469, 0.6975], ["C", "2a", 0.2665, 0.3766, 0.5571], ["C", "2a", 0.2793, 0.799, 0.8046], ["C", "2a", 0.3043, 0.1466, 0.7381], ["C", "2a", 0.3512, 0.5301, 1.009], ["C", "2a", 0.4125, 0.6893, 0.8094], ["C", "2a", 0.4499, 0.5584, 0.9127], ["C", "2a", 0.4663, 0.1711, 0.703], ["H", "2a", 0.0313, 0.633, 0.6519], ["H", "2a", 0.0731, 0.9554, 0.4374], ["H", "2a", 0.0811, 0.8604, 0.9032], ["H", "2a", 0.1138, 0.9596, 0.6803], ["H", "2a", 0.1219, 0.0732, 0.1506], ["H", "2a", 0.1411, 0.6192, 0.0804], ["H", "2a", 0.2374, 0.1458, 0.2974], ["H", "2a", 0.23, 0.8995, 0.2475], ["H", "2a", 0.2784, 0.9031, 0.6035], ["H", "2a", 0.3005, 0.1685, 0.8446], ["H", "2a", 0.378, 0.4233, 0.0865], ["H", "2a", 0.4439, -0.022, 0.0814], ["H", "2a", 0.4869, 0.7047, 0.7313], ["H", "2a", 0.4644, 0.7629, 0.2269], ["H", "2a", 0.4759, 0.5333, 0.3039], ["O", "2a", 0.0493, 0.2547, 0.8216], ["N", "2a", 0.2111, 0.3028, 0.6683], ["S", "2a", 0.1884, 0.527, 0.4412], ["S", "2a", 0.4467, 0.285, 0.5412]], "relaxed_in": "r²SCAN+rVV10", "starting_structure": "a measured one from the Crystallography Open Database"}, "values": {"gap_slope_with_pressure_meV_per_GPa": 7.0, "gap_slope_with_log_volume_eV": -0.07, "least_direct_gap_slope_with_log_volume_eV": -0.1, "hydrostatic_bulk_modulus_GPa": 9.5}, "ground_state": {"method": "r²SCAN+rVV10", "program": "dft", "energy_above_hull_meV_per_atom": 151, "band_gap_eV": 2.97, "magnetic_order": "none"}, "notes_on_the_results": {"notes": ["With 2% less and more volume (steps of 0.02 in ln V), and the shape and atoms relaxed, the pressure changes by +0.21 and −0.17 GPa, which is a bulk modulus of 9.5 GPa. Each 1% of volume changes a by 0.07%, b by 0.38% and c by 0.55%, and the angles too.", "The r²SCAN+rVV10 gap changes by +1 meV when squeezed and by −2 meV when stretched, so dE/d ln V is −0.07 eV and dE/dP is 7.0 meV per GPa.", "The least direct gap changes by 0 meV when squeezed and by −5 meV when stretched, so its dE/d ln V is −0.10 eV and its dE/dP is 11.0 meV per GPa. The two sides differ, so that slope is rough.", "A slope of under 1 eV in the volume is within the method's error, so even its sign is unsure.", "The remaining notes are on the crystal's structure and ground state.", "Its volume ends 9% smaller than in the measured structure from which it began. The calculation leaves out thermal and zero-point expansion."]}, "run_times": {"this_property": ["r²SCAN+rVV10 relaxation in a fixed cell, 7 runs (64 atoms, 72 k-points): from 51 s (1 step) to 3.6 min (9 steps) on 16 vCPUs, summing to 14 min.", "r²SCAN+rVV10 single point with band energies, 3 runs (64 atoms, 18 k-points, bands at 43 k-points): 43 to 47 s each on 16 vCPUs (Intel Xeon), summing to 2.2 min.", "Together these used 4.4 vCPU-hours."]}}